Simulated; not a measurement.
{"formula": "NiIr3", "space_group": "Imm2", "property": "plasma frequency and Fermi velocity", "method": {"name": "r²SCAN", "program": "The DFT code and BoltzTraP2 26.3.1", "known_error": "In our tests on 28 metals, its plasma frequencies missed the measured ones by 13% in the median and were mostly too high, most of all in the magnets Fe and FeSn, at 1.7 and 2.6 times the measured."}, "notes": ["BoltzTraP2 interpolated the bands from 1513 irreducible k-points. The sums over the Fermi surface are at 300 K, without spin–orbit coupling. The plasma frequency is Drude's, unscreened. All electrons are taken to have one mean free path λ, which isn't calculated. Correlations that make electrons heavier are left out.", "These are the figures of the magnetic order that is given, and can change much with that order.", "The remaining notes are on the crystal's structure and ground state.", "r²SCAN can give a metal moments that are too large, or that the real one lacks, and can choose the wrong order."], "values": {"plasma_frequency_eV": 5.87, "rms_fermi_velocity_1e5_m_per_s": 4.61, "resistivity_times_mean_free_path_1e-16_ohm_m2": 7.38, "lowest_plasma_frequency_eV": 4.76, "highest_plasma_frequency_eV": 6.93, "resistivity_times_mean_free_path_along_best_axis_1e-16_ohm_m2": 5.9, "resistivity_times_mean_free_path_along_worst_axis_1e-16_ohm_m2": 9.24, "spin_polarisation_of_current_percent": 3}, "structure": {"cell": {"a": 2.709, "b": 8.592, "c": 4.656}, "sites": [["Ni", "2a", 0, 0, 0], ["Ir", "2b", 0, 0.5, -0.0002], ["Ir", "4d", 0, 0.2506, 0.6671]], "relaxed_in": "r²SCAN", "starting_structure": "a calculated one from the Alexandria database"}, "ground_state": {"method": "r²SCAN", "program": "dft", "energy_above_hull_meV_per_atom": 50, "magnetic_order": "ferromagnetic"}, "notes_on_the_results": {"notes": ["The plasma frequency is 6.93 eV along a, 5.71 along c and 4.76 along b, with a root mean square of 5.87.", "The resistivity times λ is 5.90 × 10⁻¹⁶ Ω m² along a, 7.78 along c and 9.24 along b, with a harmonic mean of 7.38.", "The mean plasma frequency is 4.21 eV for the majority spin and 4.08 eV for the minority spin, which add in squares. In these sums the two spins have 0.28 and 0.56 states per eV and atom, with root-mean-square velocities of 5.77 and 3.92 × 10⁵ m/s. With one relaxation time, the current's spin polarisation is 3%, in favour of the majority spin.", "The remaining notes are on the crystal's structure and ground state.", "Another structure of this formula, one from the Materials Project in space group I4/mmm, lies 31 meV per atom below the crystal."]}, "run_times": {"this_property": ["r²SCAN single point with band energies, 6 runs (4 atoms, 3,840 k-points, spin-polarised): from 27 s (bands at 320 k-points) to 69 s (bands at 757 k-points) on 16 vCPUs, summing to 4.4 min.", "BoltzTraP2, band interpolation and Boltzmann transport, 3 runs (4 atoms, 15 bands): from 17 s (221 irreducible k-points) to 39 s (1,513 irreducible k-points) on 4 vCPUs (AMD EPYC), summing to 84 s.", "Together these used 76 vCPU-minutes."]}}